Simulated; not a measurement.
{"step": "Rh(acac)2* → Rh(acac)* + acac*", "abbreviations": {"acac": "acetylacetonate, C5H7O2"}, "face": "Rh(111)", "about": "Part of a network of reactions for the thermal atomic layer deposition of Rh on itself. The slab was cut from the crystal at rev-vdW-DF2's lattice (a = 3.811 Å), and is 6.6 Å thick, with its lowest 50% of atoms held. In rev-vdW-DF2's tests of this slab with Cl, CO and an adatom, a finer k-mesh than the energies' moved an energy of adsorption by up to 0.01 eV (0.6%), a wider cell (where the site was the same) by 0.04 eV (2.1%), and more held layers by 0.06 eV (3.0%), where the percentages are of those energies' mean size. The clean slab has no moment in rev-vdW-DF2, but r²SCAN+rVV10 has a magnetic state that is 3 meV an atom lower, which isn't used.", "method": "Plane-wave PAW DFT in our DFT code. rev-vdW-DF2 made the structures and vibrations, from starts that learned potentials proposed, and r²SCAN+rVV10, optB88-vdW and RPBE are single points on those structures. optB88-vdW is close kin to rev-vdW-DF2, so their agreement shows little, and RPBE has no dispersion, so it binds large fragments too weakly. A star marks what is adsorbed. Each fragment is alone in its cell on a clean face, where a film that grows is crowded and rough. Energies are electronic, with no zero-point energy unless they say so. The slab is Rh100, with its lowest 50 atoms held, in a cell of 1.57 nm² by 25 Å, with a dipole correction. Its k-mesh is 2×2 shifted for structures and 3×3 for energies, which are extrapolated from a Gaussian smearing of 0.2 eV. Each energy had a search for lower electronic states. rev-vdW-DF2's also tested for a magnet, and the other methods have spin only where it found one. Wavenumbers are with the slab held still, so by the reduced mass the stretch of a bond to one of its atoms is too low, by up to about half where that atom is much the lighter. Reactants and products are each at their lowest found, and apart, from runs that aren't among those timed here. Atoms count as bonded within 1.22 times the sum of their covalent radii plus 0.1 Å, and hollows of different stacking aren't told apart.", "search": "The learned potential PET-MAD began 32 scans, and refined the lowest, which it also tried at 24 other places. Another learned potential climbed from 32 copies of the lowest tops. DFT tried 3 of the lowest paths, and a lower one may exist. Moves between sites and conformers are taken to be faster than the step. One calculator jumped between all these structures, which is the likely cause of any warning on its trajectory's energy.", "known_errors": ["Against 15 barriers of small molecules on Ru, Rh, Ir and NiAl, derived from measurements (three are those of functionals that match molecular beams, one of them RPBE), the mean absolute error was 0.41 eV (46% of the mean size) in rev-vdW-DF2, 0.50 (55%) in r²SCAN+rVV10, 0.35 (39%) in optB88-vdW and 0.16 (18%) in RPBE. On average rev-vdW-DF2 put the 7 from the gas 0.56 eV (77%) too low, the 5 splittings on the surface 0.29 eV (31%) too low and the 3 recombinations 0.28 eV (22%) too high. In rev-vdW-DF2, 29 differences between them of over 0.2 eV (0.87 on average) were 58% off, and 86% had the right sign. So rev-vdW-DF2 missed our pass mark (0.2 eV and 25%, with differences under 50% off and 85% right in sign). RPBE met it. Trends between faces are barely tested. No measured case had a halogen, a precursor or a large ligand, or was on Mo or a silicide.", "In all 26 whole reactions that were checked against tabulated enthalpies (of metal halides, carbonyls and RuO₄), all four methods put the way from the gaseous precursor to the film too far uphill, by a mean 1.6 to 1.9 eV a molecule (47% to 57% of the mean size). Their spread doesn't show this error, and how it's shared among the steps is unknown.", "A random 162 steps were searched again on PET-MAD alone, about three times as hard and from another seed. In rev-vdW-DF2 its top was over 0.1 eV lower (about 14% of a typical barrier) in 24, and that much higher in 11. Only 10 of the lower ones were converged saddles that lead to the products, and those were at most 0.5 eV lower.", "As a test of the program alone, VASP made r²SCAN+rVV10 single points on the same structures for 1099 steps of smaller fragments without spin. Its barriers differed from our DFT code's by a mean 0.004 eV (0.6% of their mean size), and by at most 0.03."], "outcome": "The top is a saddle that was converged on DFT's forces, with a negative curvature along its mode. DFT relaxations from its two sides gave the structures before and after it. Those could stop at 0.05 eV/Å, so either may be a shelf and no true minimum. It's the highest point of a path of several stages, not all of which DFT followed.", "top_above_the_reactants_eV": {"rev-vdW-DF2": 1.12, "r²SCAN+rVV10": 1.29, "optB88-vdW": 1.1, "RPBE": 0.79, "range": "0.50 eV, 47% of their mean size (0.19 eV without RPBE)"}, "reaction_energy_eV": {"rev-vdW-DF2": 0.8, "r²SCAN+rVV10": 0.98, "optB88-vdW": 0.78, "RPBE": 0.25, "range": "0.73 eV, 104% of their mean size (0.20 eV without RPBE)", "signs": "agree"}, "rates": {"about": "By transition-state theory, at kT/h over the highest in free energy of the top and the two sides, with no tunnelling, diffusion or count of equivalent paths. Where two fragments meet, a constant is per site, and is to be multiplied by both coverages. The adsorbate's atoms vibrate harmonically on a rigid slab, with imaginary modes and those under 50 cm⁻¹ raised to that, which understates the entropy of what is loosely bound.", "°C": [200, 300, 400], "forward": {"rev-vdW-DF2_zero_point_change_to_the_top_eV": -0.04, "rev-vdW-DF2_prefactor_over_the_top_at_300_°C_per_s": "8.3e+13", "log10_rate_constant_per_s": {"rev-vdW-DF2": [2.2, 4.4, 5.8], "r²SCAN+rVV10": [0.4, 2.9, 4.6], "optB88-vdW": [2.5, 4.5, 6.0], "RPBE": [5.8, 7.3, 8.3], "range": [5.4, 4.4, 3.7], "range_without_RPBE": [2.1, 1.6, 1.4]}}, "backward": {"rev-vdW-DF2_zero_point_change_to_the_top_eV": -0.01, "rev-vdW-DF2_prefactor_over_the_top_at_300_°C_per_s": "1.1e+12", "log10_rate_constant_per_s": {"rev-vdW-DF2": [8.6, 9.2, 9.7], "r²SCAN+rVV10": [8.7, 9.3, 9.7], "optB88-vdW": [8.7, 9.3, 9.7], "RPBE": [6.4, 7.4, 8.1], "range": [2.3, 1.9, 1.6], "range_without_RPBE": [0.1, 0.1, 0.0]}}}, "in_rev-vdW-DF2": {"apart": {"Rh(acac)2*": "Rh to 2 Rh; C to 1 Rh (×5); O to 1 Rh (×3)", "Rh(acac)*": "Rh to 3 Rh; C to 1 Rh", "acac*": "C to 1 Rh (×3); O to 2 Rh; O to 1 Rh"}, "along_the_path": {"before": {"eV_against_the_top_on_the_structures_mesh": -0.78, "parting_Rh1–O21_Å": 2.06, "bonded": "Rh to 3 Rh; C to 1 Rh (×5); O to 1 Rh (×3)"}, "top": {"eV_against_the_top_on_the_structures_mesh": 0.0, "parting_Rh1–O21_Å": 2.73, "bonded": "Rh to 3 Rh; C to 1 Rh (×4); O to 2 Rh (×2)"}, "after": {"eV_against_the_top_on_the_structures_mesh": -0.12, "parting_Rh1–O21_Å": 3.28, "bonded": "Rh to 3 Rh; C to 1 Rh (×4); O to 2 Rh (×2)"}}, "at_the_top": {"bonds_to_the_slab_Å": {"Rh1–Rh(s)": [2.42, 2.58, 2.91], "C8–Rh(s)": [2.25], "C20–Rh(s)": [2.1], "O21–Rh(s)": [2.18, 2.25], "C22–Rh(s)": [2.27], "C24–Rh(s)": [2.16], "O29–Rh(s)": [2.14, 2.29]}, "own_bonds_Å": {"C2–C6": 1.5, "Rh1–O7": 2.06, "C6–O7": 1.27, "C6–C8": 1.46, "C8–C10": 1.45, "C10–C11": 1.5, "Rh1–O15": 2.04, "C10–O15": 1.27, "C16–C20": 1.51, "C20–O21": 1.38, "C20–C22": 1.48, "C22–C24": 1.45, "C24–C25": 1.51, "C24–O29": 1.35}, "bader_charge_e": -0.65, "bader_charges_e": {"Rh1": 0.52, "C2": 0.0, "C6": 0.8, "O7": -1.05, "C8": -0.11, "C10": 0.77, "C11": 0.0, "O15": -1.04, "C16": 0.02, "C20": 0.48, "O21": -0.95, "C22": -0.09, "C24": 0.54, "C25": 0.03, "O29": -0.98}, "work_function_eV": {"clean": 5.42, "with_it": 4.29}, "d_band_centre_of_the_bonded_atoms_when_clean_eV": -1.77, "largest_move_of_a_slab_atom_Å": 0.2, "wavenumbers_cm-1": "28i 43 72 74 85 100 109 129 131 139 144 160 171 175 189 205 213 230 232 242 250 271 276 298 324 374 381 388 430 472 487 490 557 562 587 626 660 790 820 824 859 892 916 930 973 980 982 989 990 995 1000 1072 1149 1158 1185 1208 1240 1325 1332 1340 1341 1351 1376 1391 1397 1401 1405 1413 1416 1416 1419 1450 1488 2902 2903 2918 2920 2961 2967 2974 2983 3014 3019 3020 3039 3045 3049", "structure_Å": "Rh1 0.00 0.00 2.05; C2 1.78 3.67 3.38; H3 1.68 4.59 2.79; H4 1.57 3.90 4.44; H5 2.80 3.28 3.30; C6 0.79 2.64 2.90; O7 1.11 1.42 3.05; C8 -0.52 3.09 2.45; H9 -0.70 4.15 2.63; C10 -1.65 2.25 2.82; C11 -2.91 2.89 3.31; H12 -2.78 3.16 4.38; H13 -3.13 3.82 2.75; H14 -3.76 2.20 3.23; O15 -1.60 0.98 2.87; C16 -1.07 -3.83 2.98; H17 -1.14 -4.93 3.02; H18 -0.05 -3.55 2.67; H19 -1.25 -3.42 3.99; C20 -2.09 -3.26 2.02; O21 -1.93 -1.91 1.79; C22 -3.46 -3.79 2.11; H23 -3.51 -4.76 2.61; C24 -4.72 -3.06 2.11; C25 -5.84 -3.54 3.00; H26 -5.73 -3.08 4.00; H27 -5.82 -4.63 3.11; H28 -6.81 -3.24 2.59; O29 -4.77 -1.75 1.80; Rh(s) -0.60 -1.59 0.10; Rh(s) -1.89 0.82 0.00; Rh(s) 0.82 0.83 -0.07; Rh(s) -0.56 3.13 0.20; Rh(s) -1.89 -3.94 0.04; Rh(s) -3.30 -1.46 0.07; Rh(s) -4.59 -3.94 0.15; Rh(s) -5.97 -1.53 0.05"}}, "notes": ["Whatever has over nine atoms other than H is in a wider cell than the rest. Each energy is taken against its own cell's clean slab."], "run_times": ["a search for a fragment's poses with the learned potential PET-MAD (129 atoms): 599 s on 16 vCPUs (AMD EPYC).", "a search for a step's saddles with the learned potential PET-MAD (129 atoms): 2,761 s on 16 vCPUs (AMD EPYC).", "rev-vdW-DF2 search for a saddle and its ends in our DFT code, with the learned potential PET-MAD choosing the steps (129 atoms): 3,044 s on 16 vCPUs (AMD EPYC).", "rev-vdW-DF2 relaxation of a slab in our DFT code (100 atoms): 59 s on 16 vCPUs (AMD EPYC).", "rev-vdW-DF2 single point on a slab in our DFT code, with a search for lower electronic states, 3 runs (100 to 129 atoms): 37 to 901 s each on 16 vCPUs (AMD EPYC).", "r²SCAN+rVV10 single point on a slab in our DFT code, with a search for lower electronic states, 2 runs (100 to 129 atoms): 294 to 352 s each on 16 vCPUs (AMD EPYC).", "optB88-vdW single point on a slab in our DFT code, with a search for lower electronic states, 2 runs (100 to 129 atoms): 75 to 117 s each on 16 vCPUs (AMD EPYC).", "RPBE single point on a slab in our DFT code, with a search for lower electronic states, 2 runs (100 to 129 atoms): 57 to 75 s each on 16 vCPUs (AMD EPYC).", "searches for saddles and their ends with a learned potential, and not DFT (129 atoms): 24 s on one shared H100.", "rev-vdW-DF2 force constants of an adsorbate by finite differences in our DFT code, 5 runs (129 atoms): 1,008 to 1,733 s each on 16 vCPUs (AMD EPYC)."]}